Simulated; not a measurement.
{"formula": "HgTiVI6", "space_group": "P312", "property": "effective masses", "method": {"name": "r²SCAN+U+rVV10 without spin–orbit coupling or phonons, as the bare bands' conductivity masses, averaged over each edge's carriers at 300 K", "program": "The DFT code and BoltzTraP2 26.3.1"}, "notes": ["A carrier's mass is the harmonic mean over directions.", "The distance to the next band is the least at one k-point, among the states within 0.1 eV of the edge.", "A density-of-states mass is that of one band with both spins which would hold as many carriers.", "Spin–orbit coupling on its heavy atoms can change the masses markedly.", "The moments are held in their order, which a real crystal may have lost at 300 K. Another order, even of nearly the same energy, can halve or double a heavy mass.", "These masses can depend strongly on the U, and with the same U two codes differed by a quarter in one of our tests. Real carriers in such a crystal may hop as small polarons, which are left out.", "The remaining notes are on the crystal's structure and ground state.", "In our tests on five chlorides and bromides, the gap in r²SCAN with a U was up to 1.5 eV too narrow.", "r²SCAN+U+rVV10 can choose the wrong magnetic order, or give one to a crystal that really has none."], "caution": "Some of these results are doubtful; see the notes after them.", "structure": {"cell": {"a": 7.141, "c": 8.037}, "sites": [["Hg", "1a", 0, 0, 0], ["Ti", "1d", "1/3", "2/3", 0.5], ["V", "1f", "2/3", "1/3", 0.5], ["I", "6l", 0.0074, 0.3654, 0.2987]], "relaxed_in": "r²SCAN+U+rVV10 (U = 1.4 eV on Ti and 1 eV on V)", "starting_structure": "a calculated one from the Alexandria database"}, "values": {"electron_mass_mₑ": 3.1, "electron_masses_by_direction_mₑ": {"in the ab plane": 3.5, "along c": 2.6}, "electron_density_of_states_mass_mₑ": 3.5, "effective_density_of_conduction_states_at_300_K_per_cm3": 1.6e+20, "conduction_bottom_at": "L", "distance_to_the_next_conduction_band_of_its_spin_eV": 0.03, "distance_to_the_conduction_bottom_of_the_other_spin_eV": 0.29, "hole_mass_mₑ": 0.42, "hole_masses_by_direction_mₑ": {"in the ab plane": 0.48, "along c": 0.33}, "hole_density_of_states_mass_mₑ": 0.34, "effective_density_of_valence_states_at_300_K_per_cm3": 5e+18, "valence_top_at": "A", "distance_to_the_next_valence_band_of_its_spin_eV": 0.57, "distance_to_the_valence_top_of_the_other_spin_eV": 0.02}, "ground_state": {"method": "r²SCAN+U+rVV10", "program": "dft", "energy_above_hull_meV_per_atom": 146, "magnetic_order": "ferromagnetic", "kind_of_order_is_decided_in_this_method": false}, "notes_on_the_results": {"notes": ["The gap of these bands, 0.22 eV, is well under HSE06's, 0.56, but HSE06 can overstate the gaps of such compounds, so either may be the nearer.", "The real crystal may be a metal, without these band edges.", "The remaining notes are on the crystal's structure and ground state.", "The crystal's relaxation began in space group C2 with 9 atoms in the primitive cell, and ended within 0.03 Å of the higher symmetry of space group P312.", "The crystal's strongest bonds, judged by their lengths, formed layers before its relaxation, and now form a three-dimensional network.", "The magnetic order is undecided, since the lowest states are too close to rank with confidence.", "The gap depends on the order: in r²SCAN+U+rVV10 and on the same k-points, another state, with opposed spins and no net moment, has a gap that is 0.08 eV wider."], "on_the_method": {"known_error": "We have no test on magnets or on bands as narrow as its electrons', whose masses depend strongly on the functional and the U, and whose real carriers often hop as small polarons."}}, "run_times": {"this_property": ["r²SCAN+U+rVV10 single point with band energies, 6 runs (9 atoms, 192 k-points, spin-polarised): from 39 s (bands at 27 k-points) to 99 s (bands at 320 k-points) on 16 vCPUs (Intel Xeon), summing to 6.7 min.", "BoltzTraP2, band interpolation and Boltzmann transport (9 atoms, 8 bands, 287 irreducible k-points): 17 s on 4 vCPUs (AMD EPYC).", "Together these used 1.8 vCPU-hours."]}}